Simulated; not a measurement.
{"material": "A free film of cubic (fluorite, Fm-3m) CeO2 with (111) faces, 5 layers of cations thick, at its crystal's own lattice, with 7 × (H2O taken up) on each face of the cell", "series": ["A free film of cubic (fluorite, Fm-3m) CeO2 with (111) faces, 5 layers of cations thick, at its crystal's own lattice, with both faces ended alike. What changes is the ending.", "A free film of cubic (fluorite, Fm-3m) CeO2 with (111) faces, 5 layers of cations thick, at its crystal's own lattice, with n × (H2O taken up) on each face of the cell. What changes is the number n."], "method": "Plane-wave PAW DFT in VASP 6.6.1, with static nuclei and a 600 eV cutoff, on a neutral periodic film of Ce20O54H28 with 14 Å of vacuum and a dipole correction. It was cut from the crystal's r²SCAN+rVV10 structure (indexed on a cell of 5.427, 5.427 and 5.427 Å at 90.0°, 90.0° and 90.0°), with a face of 7.675 × 7.675 Å at 60.0°. Energies are on a 1×2 k-mesh that is shifted off Γ. Levels are on a 2×2 one with Γ, which can miss a band's edge, and so are HSE06's energies, as differences from r²SCAN+rVV10's. One-shot HSE06 is HSE06's energy and levels on r²SCAN+rVV10's orbitals, without self-consistency. There is no vibrational energy, substrate or electrode. The learned potential PET-MAD, with an electrostatic term of ours, relaxed 913 arrangements of a face on 1 cut of the crystal, with the inside held, and then 48 whole films. With its steps, r²SCAN+rVV10 relaxed 6 structures, and this is the lowest that keeps the phase. The others ended +0.09, +0.18, +0.24, +0.26 and +0.27 eV from it. No larger cell was searched, and no other phase unless the film fell into it. Every atom was free, with no symmetry. The other functionals' values are single points on that structure and on its crystal's. By our own marks, a film keeps its phase if at most a twentieth of its middle layers' bonds break, as few are new, and as vectors they lie within 0.35 Å of the crystal's on average. A bond that moves by over 1.2 Å counts as broken.", "known_errors": ["r²SCAN+rVV10's adsorption energies of water, with no vibrations, against 10 heats measured on oxides' powders: 39% off on average (our mark is 25%), and 10 are too large in size; the changes between them are 59% off (mark 50%), and 26 of 33 go the right way. This missed our marks.", "r²SCAN+rVV10's adsorption energies of water and ammonia, with no vibrations, against 6 from thermal desorption off single faces of TiO2 and MgO: 24% off on average (our mark is 25%), and 5 are too large in size; the changes between them are 40% off (mark 50%), and 6 of 6 go the right way. This met our marks.", "r²SCAN+rVV10's surface energies with water, against 7 measured on powders: 62% off on average (our mark is 25%), and 0 are too large in size; the changes between them are 92% off (mark 50%), and 13 of 17 go the right way. This missed our marks.", "The crystals' ionisation energies in HSE06, one-shot or self-consistent, against 9 from photoemission on oxides and GaN: 7% off on average (our mark is 10%), and 3 are too large in size; the changes between them are 71% off (mark 50%), and 24 of 27 go the right way. This missed our marks.", "A search with twice the effort, from another seed, found a lower form, by over 0.02 J/m², in 3 of 34 films with an ending or moved ions that keep their phase. The largest gain was 0.09 J/m², or 8% of their mean surface energy.", "The records give the forms so found, but a film with no such start may have missed as much.", "With hydrogen on the faces, the levels depend on which of several nearly tied arrangements is lowest. In 33 of our first 94 watered films with several forms, those within 0.1 eV of each other differed by over 0.5 eV in the vacuum's step, and by up to 1.9 eV, or 30% of an ionisation energy.", "In PBEsol, Quantum ESPRESSO's energies for each area differ from VASP's by 1.1% on average, in 82 of our bare films.", "On average over the 20 of our bare CeO2 films that had both, one-shot HSE06 differs from self-consistent HSE06 by 1.1% in the energy for each area, -0.05 eV (-0.7%) in the ionisation energy and +1.02 eV (+32.1%) in the gap."], "doubts": ["Some of these results are doubtful; see the notes after them."], "thickness_at_the_crystal's_density_nm": 1.57, "r²SCAN+rVV10_phase": "Of the 64 bonds that its middle has as cut, it has broken 0, and it has made 0 new. As vectors they lie 0.03 Å from the crystal's. The coordination there is 8.0. So it keeps its phase.", "energies": {"about": "The film's energy over that of its crystal and the gases, for the area of its two faces, so it's their mean. The cell takes up 14 H2O, as free molecules at 0 K.", "surface_energy_J_per_m2": {"r²SCAN+rVV10": -0.748, "r²SCAN": -0.698, "PBEsol": -0.816, "LDA": -1.369, "one-shot HSE06": -0.528}, "the_compound's_usual_phase": "cubic (fluorite, Fm-3m)", "the_film's_energy_over_that_phase's_crystal_and_the_gases_meV_per_cation": {"r²SCAN+rVV10": -238.1, "r²SCAN": -222.3, "PBEsol": -259.6, "LDA": -435.9, "one-shot HSE06": -168.1}, "coverage": "13.72 × (H2O taken up) per nm²", "energy_of_the_change_from_the_bare_film_eV": {"for": "each (H2O taken up)", "r²SCAN+rVV10": -0.82, "r²SCAN": -0.701, "PBEsol": -0.747, "LDA": -1.086, "one-shot HSE06": -0.605, "methods_agree_on_the_sign": "yes"}}, "r²SCAN+rVV10_stress": {"about": "The film's stress beyond its crystal's, as the mean of its two faces. It's positive where a face would shrink, and x is along the cell's first axis.", "surface_stress_N_per_m": {"xx": -0.34, "yy": -0.25, "xy": -0.08}}, "levels_eV": {"the_top's_vacuum_over_the_bottom's": {"r²SCAN+rVV10": 0.0, "r²SCAN": 0.0, "PBEsol": 0.0, "LDA": 0.0}, "about_the_edges": "Against the vacuum beside each face. The film's own edges are its last filled and first empty levels, wherever in the film they lie. The crystal's edges are those of the bulk, placed by the mean potential at the middle layers' cations, so they leave out surface states and confinement.", "the_film's_own_edges": {"r²SCAN+rVV10": {"top": {"ionisation_energy": 5.95, "electron_affinity": 3.82}, "bottom": {"ionisation_energy": 5.95, "electron_affinity": 3.82}, "gap": 2.14}, "one-shot HSE06": {"top": {"ionisation_energy": 6.53, "electron_affinity": 2.08}, "bottom": {"ionisation_energy": 6.53, "electron_affinity": 2.08}, "gap": 4.45}}, "the_crystal's_edges": {"r²SCAN+rVV10": {"top": {"ionisation_energy": 5.99, "electron_affinity": 3.82}, "bottom": {"ionisation_energy": 5.99, "electron_affinity": 3.82}, "gap": 2.18}, "one-shot HSE06": {"top": {"ionisation_energy": 6.54, "electron_affinity": 2.1}, "bottom": {"ionisation_energy": 6.54, "electron_affinity": 2.1}, "gap": 4.44}}, "change_in_the_crystal's_ionisation_energy_from_the_bare_film_as_the_faces'_mean": {"r²SCAN+rVV10": -0.68, "one-shot HSE06": -0.67, "methods_agree_on_the_sign": "yes"}}, "r²SCAN+rVV10_structure": {"about": "Coordinations are Hoppe's effective ones, with their weighted bond lengths. An anion's charge is Bader's, with its hydrogens'. A face's anions are those down to 1.2 Å under its outer layer of cations.", "space_group_within_0.05_A": "P1", "its_cut_leaves_two_like_faces": true, "the_crystal": {"coordination": 8.0, "bond_A": 2.35, "bader_charge_e": 2.39, "anions": ["8 O on 4 cations at 2.35 Å, -1.19 e"]}, "layers_of_cations_from_the_top": {"coordination": [7.3, 8.0, 8.0, 8.0, 7.3], "bond_A": [2.33, 2.349, 2.35, 2.349, 2.331], "bader_charge_e": [2.41, 2.39, 2.39, 2.39, 2.41]}, "spacings_between_them_A": [3.138, 3.135, 3.135, 3.138], "their_changes_from_the_crystal's_percent": [0.2, 0.1, 0.1, 0.2], "each_face's_anions_and_any_foreign_ones_inside": {"top": ["2 O on 3 cations at 2.22 Å, -1.11 e", "4 O on 4 cations at 2.36 Å, -1.18 e", "2 OH on 1 cation at 2.37 Å, -0.67 e", "2 OH on 3 cations at 2.47 Å, -0.66 e", "3 OH2 on 0 cations, -0.01 e", "2 OH2 on 1 cation at 2.61 Å, -0.01 e"], "bottom": ["2 O on 3 cations at 2.22 Å, -1.11 e", "4 O on 4 cations at 2.36 Å, -1.18 e", "2 OH on 1 cation at 2.37 Å, -0.67 e", "2 OH on 3 cations at 2.47 Å, -0.66 e", "3 OH2 on 0 cations, -0.01 e", "2 OH2 on 1 cation at 2.61 Å, -0.01 e"]}, "cell_A": [[7.675, 0.0, 0.0], [3.837, 6.646, 0.0], [0.0, 0.0, 37.1]], "fractional_positions": {"H": "0.3329 0.8578 0.8110; 0.0123 0.0579 0.7853; 0.4321 0.0703 0.7824; 0.7824 0.1078 0.7809; 0.3134 0.8756 0.7680; 0.4213 0.2532 0.7621; 0.8248 0.3584 0.7524; 0.7923 0.8547 0.7495; 0.1100 0.5698 0.7373; 0.8238 0.5624 0.7372; 0.5053 0.6645 0.7361; 0.3058 0.5811 0.7357; 0.9755 0.0215 0.7233; 0.4983 0.0204 0.7226; 0.4789 0.5002 0.2775; 0.4777 0.0239 0.2768; 0.9186 0.6930 0.2644; 0.8348 0.4938 0.2639; 0.9369 0.1750 0.2629; 0.9297 0.8890 0.2629; 0.6451 0.2060 0.2506; 0.1407 0.1744 0.2477; 0.2464 0.5784 0.2379; 0.6238 0.6863 0.2320; 0.3913 0.2178 0.2192; 0.4293 0.5677 0.2177; 0.4414 0.9879 0.2148; 0.6413 0.6672 0.1890", "O": "0.2757 0.9571 0.7922; 0.5160 0.1174 0.7708; 0.8892 0.1249 0.7707; 0.2586 0.4810 0.7349; 0.7743 0.4639 0.7339; 0.3637 0.7680 0.7336; 0.8636 0.7487 0.7321; 0.9858 0.0210 0.6970; 0.4872 0.0246 0.6963; 0.5025 0.4919 0.6804; 0.0032 0.4919 0.6792; 0.6499 0.6943 0.6490; 0.1516 0.6951 0.6488; 0.1732 0.1462 0.6474; 0.6752 0.1481 0.6471; 0.3271 0.3417 0.6071; 0.8271 0.3422 0.6068; 0.8336 0.8281 0.6042; 0.3342 0.8285 0.6041; 0.9953 0.0061 0.5639; 0.4942 0.0072 0.5638; 0.0008 0.4962 0.5629; 0.4988 0.4968 0.5629; 0.6635 0.6703 0.5216; 0.1618 0.6715 0.5212; 0.6665 0.1650 0.5211; 0.1642 0.1659 0.5208; 0.3327 0.3346 0.4794; 0.3341 0.8325 0.4789; 0.8276 0.3374 0.4788; 0.8284 0.8350 0.4785; 0.0019 0.9996 0.4372; 0.0029 0.4984 0.4371; 0.4922 0.0049 0.4362; 0.4926 0.5032 0.4362; 0.6702 0.6650 0.3961; 0.6712 0.1647 0.3957; 0.1571 0.1712 0.3932; 0.1572 0.6721 0.3931; 0.3508 0.3241 0.3530; 0.3532 0.8251 0.3526; 0.8042 0.8467 0.3513; 0.8048 0.3492 0.3511; 0.0072 0.9957 0.3209; 0.0074 0.4962 0.3197; 0.4748 0.5113 0.3037; 0.4782 0.0132 0.3030; 0.7510 0.1349 0.2680; 0.7314 0.6353 0.2664; 0.0353 0.2244 0.2661; 0.0185 0.7404 0.2652; 0.3743 0.1109 0.2294; 0.3823 0.4837 0.2293; 0.5422 0.7244 0.2078", "Ce": "0.3321 0.8312 0.6706; 0.8331 0.8295 0.6702; 0.3260 0.3463 0.6678; 0.8261 0.3438 0.6678; 0.1649 0.1660 0.5848; 0.6652 0.1660 0.5847; 0.6624 0.6710 0.5843; 0.1625 0.6712 0.5843; 0.4971 0.5013 0.5003; 0.9980 0.5009 0.5001; 0.4967 0.0021 0.5000; 0.9975 0.0017 0.4997; 0.8280 0.8360 0.4158; 0.8279 0.3366 0.4157; 0.3328 0.3339 0.4153; 0.3332 0.8336 0.4153; 0.1554 0.1727 0.3323; 0.1530 0.6727 0.3322; 0.6697 0.1656 0.3300; 0.6680 0.6666 0.3294"}}, "notes_on_the_results": {"doubts": ["Some of its molecules are on no cation, and can turn at little cost, so its levels and the vacuum's step are those of just one of many nearly tied arrangements."]}, "run_times": ["a crystal's r²SCAN+rVV10 relaxation in VASP, with steps from PET-MAD (12 atoms): 352 s on 16 vCPUs (AMD EPYC).", "a search of the faces with the learned potential PET-MAD, 5 runs (60 to 102 atoms): 250 to 1,617 s each on 16 vCPUs (AMD EPYC, Intel Xeon).", "a film's r²SCAN+rVV10 relaxation in VASP, with steps from PET-MAD (60 atoms): 969 s on 16 vCPUs (AMD EPYC).", "a film's r²SCAN+rVV10 relaxation in VASP, with steps from PET-MAD, 7 runs (102 atoms): 1,232 to 2,346 s each on 32 vCPUs (AMD EPYC).", "relaxations with the learned potential PET-MAD, 3 runs (60 to 102 atoms): 48 to 106 s each on 8 vCPUs (AMD EPYC, Intel Xeon).", "a film's single points in VASP, in r²SCAN+rVV10, r²SCAN, PBEsol and the LDA, with Bader's charges by critic2 (102 atoms): 2,027 s on 32 vCPUs (AMD EPYC).", "a film's one-shot HSE06 single point in VASP, after one in r²SCAN+rVV10 (102 atoms): 3,336 s on 32 vCPUs (AMD EPYC).", "a crystal's single points in VASP, in r²SCAN+rVV10, r²SCAN, PBEsol and the LDA, with Bader's charges by critic2 (12 atoms): 293 s on 8 vCPUs (AMD EPYC).", "a crystal's one-shot HSE06 single point in VASP, after one in r²SCAN+rVV10, 2 runs (12 atoms): 158 to 284 s each on 8 vCPUs (AMD EPYC).", "a crystal's single points in VASP, in r²SCAN+rVV10, r²SCAN, PBEsol and the LDA, with Bader's charges by critic2 (12 atoms): 230 s on 16 vCPUs (AMD EPYC).", "a film's single points in VASP, in r²SCAN+rVV10, r²SCAN, PBEsol and the LDA, with Bader's charges by critic2 (60 atoms): 1,842 s on 16 vCPUs (Intel Xeon).", "a film's one-shot HSE06 single point in VASP, after one in r²SCAN+rVV10 (60 atoms): 2,303 s on 16 vCPUs (Intel Xeon).", "a molecule's r²SCAN+rVV10 relaxation in VASP, and its single points in the other functionals (3 atoms): 457 s on 16 vCPUs (AMD EPYC)."]}